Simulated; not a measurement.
{"material": "P6₄22 TaSi₂(10-10) on Fm-3m NiSi₂(110)", "family": "joints between two conductors", "design": {"substrate": "NiSi2", "film": "TaSi2", "fit": 1}, "method": "One abrupt interface between two stoichiometric slabs in vacuum, at 0 K, with the film strained to the substrate. Indices are on the axes of each space group's standard setting. Each crystal was relaxed beforehand in r²SCAN+rVV10 in VASP. The learned potential PET-MAD ranked its faces and endings, and with D3 chose the arrangement, and but for magnetic metals and some other magnets set the film's thinning and inner displacements and each slab's far face, which DFT holds as they are. r²SCAN+rVV10 in our DFT code (PAW, 480 eV, dipole correction) relaxed up to 6 Å on each side of the interface, and the same atoms of each slab alone, for up to three pairs of endings. The values are those of the pair with the highest work of separation less the cost of its two cuts, which is the potential's less what the bare slabs gain in DFT.", "check_against_measurements": {"summary": "The works were compared with published values for 30 pairs. The 6 pairs of solid elements, whose values rest on estimated surface energies, were 0.27 J/m² off (root mean square), but the 24 of a metal on a carbide, nitride or boride, mostly measured as liquid drops and then raised by 28% (the median by which the solid metals' calculated surface energies exceed their liquids' measured surface tensions), were 1.3 J/m² too high on average, and their differences hardly beat predicting none (1.15 against 1.26 J/m²). The work functions of 41 faces, nearly all of elements, were 0.31 eV off, and 0.11 eV too low on average. Works between other compounds, and the distance, are unchecked. About a fifth of the library was added after this comparison: most of its magnets, ordered alloys and semimetals, every crystal of over 24 atoms, and those with Pr, Nd or a noble gas.", "properties": {"work of separation": {"bar": "missed, with an error in a change of 1.18 J/m², against a bar of 0.45 and 1.44 for predicting no change", "least_change_taken_as_resolved": "1.45 J/m²"}, "contact potential": {"bar": "missed, with an error in a change of 0.41 eV, against a bar of 0.30 and 0.82 for predicting no change", "least_change_taken_as_resolved": "0.45 eV"}}}, "warnings": ["Nothing tests how far the two crystals would react in time, or whether this interface could be grown. Other faces, endings or oxygen contents can give very different values."], "substrate": {"formula": "NiSi2", "space_group": "Fm-3m", "lattice_lengths_A": [5.375, 5.375, 5.375], "face": "(110)", "cells_in_the_ending": 1, "outer_planes_before_relaxing": "NiSi₂, NiSi₂ at 1.9 Å", "on_the_relaxed_bare_face": "each element's outermost atom lies at a depth of 0.0 Å for Si and 0.1 Å for Ni", "bare_work_function_eV": 4.72}, "film": {"formula": "TaSi2", "space_group": "P6_422", "lattice_lengths_A": [4.767, 4.767, 6.553], "face": "(10-10)", "cells_in_the_ending": 1, "outer_planes_before_relaxing": "Ta, Si₂ at 0.7 Å, Si at 1.3 Å, Ta₂ at 2.1 Å", "on_the_relaxed_bare_face": "each element's outermost atom lies at a depth of 0.0 Å for Ta and 0.4 Å for Si", "note": "The lattice lengths are the unstrained crystal's, and the bare levels the strained film's.", "bare_work_function_eV": 3.81}, "fit": "2 cells of TaSi₂(10-10) on 3 of NiSi₂(110), with [0001] along [1-1-2], in 61.3 Å² and 117 atoms; the film is strained by +0.5% and −2.4% in the plane and +0.4% along its normal", "values": {"work_of_separation_J_per_m2": 2.79, "shortest_distance_across_A": 2.36, "contact_potential_eV": -0.91}, "standard_errors": {}, "definitions": {"work_of_separation_J_per_m2": "The energy to part the interface into two relaxed slabs, with the film still strained.", "shortest_distance_across_A": "The shortest distance between an atom of the substrate and one of the film.", "contact_potential_eV": "The film's work function less the substrate's, on the bare faces that join."}, "search": ["the learned potential PET-MAD, with D3's dispersion, relaxed 32 placings of 2 pairs of endings, and has a work of separation of 2.90 J/m² for this one", "NiSi₂ ends, before relaxing and in one cell of its face, in NiSi₂, NiSi₂ at 1.9 Å", "TaSi₂ ends, before relaxing and in one cell of its face, in Ta, Si₂ at 0.7 Å, Si at 1.3 Å, Ta₂ at 2.1 Å", "TaSi₂ is chiral, and the search may have laid it in either hand"], "other_endings": ["in the same DFT with TaSi₂ ending in Si₂, Si at 0.7 Å, Ta₂ at 1.4 Å, Si at 2.2 Å, which ranks 0.62 J/m² behind: contact potential −0.21 eV and work of separation 2.16 J/m², with a bare work function of 4.51 eV for TaSi₂ and Si–Ni nearest across (its joined cell's furthest atom, of Si, moved 0.39 Å)"], "bonding": "shortest distance across 2.36 Å (Ta–Ni, the film's atom first); contacts within 1.17 times their covalent radii and 0.7 Å of both atoms' shortest: Ta–Ni 4.9 per nm² at 2.36–3.17 Å, Si–Si 6.5 per nm² at 2.38–2.45 Å, Ta–Si 13.1 per nm² at 2.80–2.99 Å", "structure": {"cell_A": [[3.8, 5.375, 0.0], [-7.601, 5.375, 0.0], [0.0, 0.0, 38.4]], "symbols": "Ni Si Si Ni Si Si Ni Si Si Ni Si Si Ni Si Si Ni Si Si Ni Si Si Ni Si Si Ni Si Si Ni Si Si Ni Si Si Ni Si Si Ni Si Si Ni Si Si Ni Si Si Ni Si Si Ni Si Si Ni Si Si Ni Si Si Ni Si Si Ni Si Si Si Si Si Ta Ta Si Si Si Ta Si Si Si Ta Ta Si Si Si Ta Si Si Si Ta Ta Si Si Si Ta Si Si Si Ta Ta Si Si Si Ta Si Si Si Ta Ta Si Si Si Ta Si Si Si Ta Ta Si Si Si Ta", "substrate_atoms": 63, "positions_from_the_learned_potential_A": [[-3.8, 5.38, 7.0], [-1.9, 6.8, 6.89], [-1.9, 9.33, 6.89], [-1.9, 8.06, 8.94], [-3.8, 9.4, 8.79], [-3.8, 6.73, 8.79], [-3.8, 5.38, 10.73], [-1.9, 6.7, 10.74], [-5.7, 4.05, 10.74], [-1.9, 8.06, 12.62], [-3.8, 9.41, 12.62], [-3.8, 6.72, 12.62], [-3.81, 5.38, 14.51], [-1.89, 6.71, 14.52], [-5.7, 4.03, 14.51], [-1.93, 8.06, 16.38], [-3.8, 9.36, 16.29], [-3.8, 6.7, 16.47], [-3.75, 5.27, 18.24], [-1.92, 6.76, 18.39], [-1.87, 9.39, 18.41], [-7.6, 5.38, 7.0], [-5.7, 6.8, 6.89], [1.9, 3.95, 6.89], [1.9, 2.69, 8.94], [0.0, 4.03, 8.79], [0.0, 1.35, 8.79], [-0.0, 0.0, 10.73], [-5.7, 6.7, 10.74], [1.9, 4.05, 10.74], [1.9, 2.69, 12.62], [0.0, 4.03, 12.62], [0.0, 1.34, 12.62], [3.8, 5.37, 14.43], [-5.7, 6.73, 14.54], [1.9, 4.02, 14.54], [-5.7, 8.06, 16.49], [-0.0, 4.05, 16.47], [0.0, 1.38, 16.3], [-3.8, 10.74, 17.97], [-5.68, 6.62, 18.37], [1.88, 4.12, 18.38], [0.0, 5.38, 7.0], [-1.9, 1.43, 6.89], [-1.9, 3.95, 6.89], [-1.9, 2.69, 8.94], [-3.8, 4.03, 8.79], [0.0, 6.73, 8.79], [-0.0, 5.38, 10.73], [1.9, 6.7, 10.74], [-1.9, 4.05, 10.74], [-1.9, 2.69, 12.62], [-3.8, 4.03, 12.62], [0.0, 6.72, 12.62], [0.01, 5.36, 14.51], [1.9, 6.72, 14.51], [-1.9, 4.04, 14.52], [-1.87, 2.68, 16.39], [-3.8, 4.0, 16.4], [-0.0, 6.75, 16.39], [-0.04, 5.49, 18.24], [-1.92, 1.36, 18.43], [-1.88, 3.98, 18.39], [-1.59, 3.55, 31.51], [1.55, 4.54, 31.51], [-0.02, 8.07, 31.03], [0.35, 2.45, 30.32], [-0.4, 5.63, 30.32], [1.88, 6.73, 29.69], [1.49, 4.3, 28.89], [-1.53, 3.78, 28.89], [3.78, 5.38, 28.26], [0.25, 2.48, 27.62], [-0.3, 5.6, 27.61], [1.88, 6.73, 26.99], [-1.6, 3.83, 26.22], [1.56, 4.25, 26.23], [3.78, 5.38, 25.5], [-0.38, 5.63, 24.81], [0.34, 2.44, 24.83], [1.87, 6.73, 24.19], [-1.65, 3.84, 23.53], [1.58, 4.24, 23.54], [-0.02, 8.07, 22.86], [0.28, 2.46, 22.16], [-0.35, 5.59, 22.13], [1.85, 6.72, 21.27], [1.56, 4.17, 20.76], [-1.6, 3.76, 20.81], [3.78, 5.38, 20.32], [-5.39, 6.23, 31.51], [-2.25, 7.22, 31.51], [3.78, 5.38, 31.03], [-3.45, 5.13, 30.32], [-4.2, 8.32, 30.32], [-1.92, 9.41, 29.69], [-2.31, 6.99, 28.89], [-5.33, 6.47, 28.89], [-0.02, 8.07, 28.26], [-3.55, 5.17, 27.62], [-4.1, 8.29, 27.61], [-1.92, 9.42, 26.99], [-5.4, 6.51, 26.22], [-2.24, 6.94, 26.23], [-0.02, 8.07, 25.48], [-4.18, 8.33, 24.83], [-3.46, 5.14, 24.81], [-1.91, 9.41, 24.19], [-5.42, 6.53, 23.53], [-2.19, 6.93, 23.53], [3.78, 5.38, 22.96], [-3.49, 5.17, 22.13], [-4.12, 8.31, 22.16], [-5.68, 4.04, 21.28], [-2.24, 7.0, 20.82], [-5.4, 6.59, 20.76], [-0.02, 8.07, 20.03]], "relaxed_positions_A": [[-3.8, 5.38, 7.0], [-1.9, 6.8, 6.89], [-1.9, 9.33, 6.89], [-1.9, 8.06, 8.94], [-3.8, 9.4, 8.79], [-3.8, 6.73, 8.79], [-3.8, 5.38, 10.73], [-1.9, 6.7, 10.74], [-5.7, 4.05, 10.74], [-1.9, 8.06, 12.62], [-3.8, 9.41, 12.62], [-3.8, 6.72, 12.62], [-3.81, 5.39, 14.53], [-1.9, 6.73, 14.55], [-5.7, 4.03, 14.52], [-1.93, 8.08, 16.41], [-3.82, 9.38, 16.29], [-3.8, 6.7, 16.51], [-3.76, 5.29, 18.29], [-1.91, 6.77, 18.39], [-1.88, 9.4, 18.5], [-7.6, 5.38, 7.0], [-5.7, 6.8, 6.89], [1.9, 3.95, 6.89], [1.9, 2.69, 8.94], [0.0, 4.03, 8.79], [0.0, 1.35, 8.79], [-0.0, 0.0, 10.73], [-5.7, 6.7, 10.74], [1.9, 4.05, 10.74], [1.9, 2.69, 12.62], [0.0, 4.03, 12.62], [0.0, 1.34, 12.62], [3.8, 5.38, 14.41], [-5.71, 6.74, 14.55], [1.9, 4.01, 14.55], [-5.71, 8.06, 16.51], [-0.01, 4.06, 16.51], [0.01, 1.37, 16.29], [-3.81, 10.75, 17.97], [-5.69, 6.62, 18.41], [1.88, 4.14, 18.4], [0.0, 5.38, 7.0], [-1.9, 1.43, 6.89], [-1.9, 3.95, 6.89], [-1.9, 2.69, 8.94], [-3.8, 4.03, 8.79], [0.0, 6.73, 8.79], [-0.0, 5.38, 10.73], [1.9, 6.7, 10.74], [-1.9, 4.05, 10.74], [-1.9, 2.69, 12.62], [-3.8, 4.03, 12.62], [0.0, 6.72, 12.62], [0.01, 5.36, 14.53], [1.9, 6.73, 14.52], [-1.91, 4.02, 14.55], [-1.88, 2.67, 16.42], [-3.8, 4.02, 16.44], [-0.01, 6.73, 16.44], [-0.05, 5.47, 18.29], [-1.93, 1.35, 18.51], [-1.9, 3.98, 18.39], [-1.59, 3.54, 31.6], [1.55, 4.53, 31.6], [-0.01, 8.06, 31.13], [0.36, 2.44, 30.41], [-0.39, 5.63, 30.41], [1.89, 6.72, 29.78], [1.5, 4.29, 28.99], [-1.53, 3.77, 28.99], [3.78, 5.38, 28.35], [0.26, 2.48, 27.71], [-0.29, 5.59, 27.71], [1.89, 6.72, 27.08], [-1.59, 3.82, 26.32], [1.56, 4.25, 26.32], [3.79, 5.38, 25.58], [-0.38, 5.62, 24.88], [0.34, 2.44, 24.89], [1.88, 6.73, 24.26], [-1.66, 3.84, 23.57], [1.6, 4.24, 23.58], [-0.02, 8.07, 22.92], [0.27, 2.45, 22.21], [-0.34, 5.61, 22.17], [1.86, 6.72, 21.29], [1.61, 4.12, 20.78], [-1.61, 3.8, 20.81], [3.79, 5.38, 20.33], [-5.39, 6.23, 31.6], [-2.25, 7.22, 31.6], [3.79, 5.38, 31.13], [-3.44, 5.13, 30.41], [-4.19, 8.31, 30.41], [-1.91, 9.41, 29.78], [-2.3, 6.98, 28.99], [-5.33, 6.46, 28.99], [-0.02, 8.07, 28.35], [-3.54, 5.16, 27.71], [-4.09, 8.28, 27.71], [-1.91, 9.41, 27.08], [-5.39, 6.51, 26.32], [-2.24, 6.94, 26.32], [-0.02, 8.07, 25.57], [-4.17, 8.32, 24.89], [-3.45, 5.14, 24.87], [-1.91, 9.41, 24.26], [-5.44, 6.52, 23.58], [-2.17, 6.92, 23.57], [3.79, 5.38, 23.02], [-3.49, 5.15, 22.17], [-4.1, 8.31, 22.22], [-5.69, 4.04, 21.29], [-2.22, 6.95, 20.81], [-5.44, 6.64, 20.78], [-0.02, 8.07, 20.1]], "largest_force_eV_per_A": 0.063}, "run_times": ["structure search with the learned potential PET-MAD and D3 (117 atoms): 235 s on 16 vCPUs (AMD EPYC).", "r²SCAN+rVV10 relaxation of a slab in our DFT code, 5 runs (54 to 117 atoms): 63 to 522 s each on 16 vCPUs (Intel Xeon).", "r²SCAN+rVV10 single point of a slab in our DFT code, 5 runs (54 to 117 atoms): 62 to 363 s each on 16 vCPUs (Intel Xeon)."]}